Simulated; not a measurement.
{"formula": "CoMnP2O7", "space_group": "P1", "property": "lattice thermal conductivity", "of": {"temperature_K": 300}, "method": {"name": "the phonons' Boltzmann equation with three-phonon, four-phonon and isotope scattering but none by spins, and wave-like tunnelling between branches, on forces from r²SCAN+U", "program": "The DFT code, and phono3py 4.13, with our own scripts for the force constants, the four-phonon rates and the isotopes' scattering", "known_error": "In our test of r²SCAN near 300 K on 7 crystals with such strongly damped phonons, it was typically a factor of 1.4 from the measured value, and mostly too low. None of those was a metal or a magnet, or held hydrogen. Our first tests had four-phonon rates from the quartic constants alone. With this record's method, on r²SCAN's or r²SCAN+rVV10's forces from the DFT code, 68 crystals' conductivities near 300 K lay a median of 12% above their measured values, and missed them by a factor of 1.3 on average. Most of those have no molecular ion."}, "notes": ["The crystal is taken as perfectly ordered, and any mixing of its elements on one kind of site, as in a solid solution, would usually lower the conductivity, and greatly if their masses differ widely.", "The conductivity is a mean over directions, for the perfect lattice as it is at 0 K, whether or not that survives to this temperature.", "The force constants were fitted to the forces in 142 randomly displaced supercells, with Born charges found by perturbation theory with PBEsol+U, on the crystal as relaxed in that, with a U of 3.32 eV on Co and 3.9 eV on Mn.", "The forces are those of the antiferromagnetic state that was calculated, at 0 K. Heat that the spins carry is left out, and so is their scattering of phonons. That scattering would lower the lattice's part, above all where the spins are disordered. In our test at 300 K, MnF₂, MnO and MnTe, and NiO and Fe₂O₃ with a U, came out at 0.7 to 1.4 times their measured conductivities, but Cr₂O₃ at 3.4 times.", "The strongest bonds set the cubic forces' share, which says little of a loosely held atom.", "The carriers' medians are weighted by the heat that each mode carries, and that of the free path needn't be the product of the other two. These medians follow whichever modes still carry the heat, so more scattering can raise them.", "Branches are counted from the lowest at each wavevector.", "The phonons' mesh has 891 wavevectors, and a listed mode's share of the heat is that of all its equivalent wavevectors together. The modes nearest Γ also stand for the longer waves that the mesh misses, so their shares, and those of the lowest frequencies, depend on the mesh. The four-phonon rates are sampled at random, so the lifetime and share of a mode that is scattered mostly that way can be far off.", "Tunnelling between branches is in the conductivity, and is left out of the shares of the heat and of the medians.", "An element's sites are numbered in the order in which the structure lists them.", "The heat capacity and the diffusivity too are the vibrations' alone.", "Wavevectors q are in the reciprocal axes of the conventional cell.", "The remaining notes are on the crystal's structure and ground state.", "In our tests on oxides, the gap in r²SCAN with a U missed measured ones by 0.5 eV on average, and was about as often too wide as too narrow.", "r²SCAN+U can choose the wrong magnetic order, or give one to a crystal that really has none.", "With a U, an order of the d orbitals can distort a crystal far more than it really does."], "caution": "Some of these results are doubtful; see the notes after them.", "values": {"conductivity_W_per_m_K": 1.9, "conductivity_by_axis_W_per_m_K": {"a": 2.1, "b": 1.9, "c": 1.8}, "principal_conductivities_W_per_m_K": [1.8, 1.9, 2.1], "isotopically_pure_conductivity_W_per_m_K": 1.9, "conductivity_in_100_nm_grains_W_per_m_K": 1.7, "conductivity_by_axis_within_one_100_nm_grain_W_per_m_K": {"a": 1.9, "b": 1.7, "c": 1.7}, "frequency_below_which_heat_is_carried_in_100_nm_grains_cm-1": {"50%": 120, "90%": 415}, "percent_of_heat_by_the_lowest_three_branches_in_100_nm_grains": 49, "lattice_thermal_diffusivity_mm2_per_s": 0.77, "isochoric_heat_capacity_MJ_per_m3_K": 2.48, "heat_carriers": {"median_free_path_nm": null, "median_speed_km_per_s": 3.0, "median_lifetime_ps": null, "percent_of_heat_capacity_that_carries_half_the_heat": null}, "frequency_below_which_heat_is_carried_cm-1": {"50%": 94, "90%": 367}, "percent_of_heat_by_frequency_cm-1": {"0 to 100": 52, "100 to 200": 21, "200 to 300": 14, "300 to 400": 4, "400 to 500": 3, "500 to 600": 4, "over 600": 2}, "percent_of_heat_by_branch": {"1": 20, "2": 20, "3": 14, "4": 3, "5": 3, "6": 4, "7 to 33": 36}, "modes_that_carry_the_most_heat": [{"branch": 1, "at": "q = (0, 1/9, 0)", "equivalent_wavevectors": 2, "frequency_cm-1": 27, "speed_km_per_s": 4.1, "lifetime_ps": null, "percent_of_heat": null}, {"branch": 3, "at": "q = (1/11, 0, 0)", "equivalent_wavevectors": 2, "frequency_cm-1": 49, "speed_km_per_s": 7.1, "lifetime_ps": null, "percent_of_heat": null}, {"branch": 1, "at": "q = (0, 0, 1/9)", "equivalent_wavevectors": 2, "frequency_cm-1": 26, "speed_km_per_s": 4.3, "lifetime_ps": null, "percent_of_heat": null}, {"branch": 2, "at": "q = (1/11, 0, 0)", "equivalent_wavevectors": 2, "frequency_cm-1": 31, "speed_km_per_s": 4.5, "lifetime_ps": null, "percent_of_heat": null}, {"branch": 3, "at": "q = (0, 1/9, −1/9)", "equivalent_wavevectors": 2, "frequency_cm-1": 62, "speed_km_per_s": 6.6, "lifetime_ps": null, "percent_of_heat": null}, {"branch": 3, "at": "q = (0, 0, 1/9)", "equivalent_wavevectors": 2, "frequency_cm-1": 50, "speed_km_per_s": 7.0, "lifetime_ps": null, "percent_of_heat": null}, {"branch": 3, "at": "q = (0, 1/9, 0)", "equivalent_wavevectors": 2, "frequency_cm-1": 52, "speed_km_per_s": 7.0, "lifetime_ps": null, "percent_of_heat": null}, {"branch": 2, "at": "q = (1/11, 1/9, −1/9)", "equivalent_wavevectors": 2, "frequency_cm-1": 36, "speed_km_per_s": 3.2, "lifetime_ps": null, "percent_of_heat": null}], "heat_capacity_weighted_anharmonic_linewidth_percent_of_frequency": 5.1, "cubic_forces_at_classical_thermal_displacements_percent_of_harmonic": 13, "four_phonon_percent_of_heat_carrying_phonons_scattering": 31, "tunnelling_percent_of_conductivity": 24}, "structure": {"cell": {"a": 4.523, "b": 5.331, "c": 5.371, "alpha": 104.15, "beta": 97.62, "gamma": 97.77}, "sites": [["Co", "1a", 0, 0, 0], ["Mn", "1a", 0.0083, 0.3798, 0.6178], ["P", "1a", 0.411, 0.9018, 0.5361], ["P", "1a", 0.5932, 0.4679, 0.1055], ["O", "1a", 0.2167, 0.7808, 0.7037], ["O", "1a", 0.2377, 0.0511, 0.3769], ["O", "1a", 0.2931, 0.315, 0.9415], ["O", "1a", 0.4991, 0.6512, 0.3523], ["O", "1a", 0.7135, 0.0638, 0.6866], ["O", "1a", 0.7689, 0.6305, 0.96], ["O", "1a", 0.7861, 0.2983, 0.2243]], "relaxed_in": "r²SCAN+U (U = 2.3 eV on Co and 1.7 eV on Mn)", "starting_structure": "a calculated one from the Open Quantum Materials Database"}, "ground_state": {"method": "r²SCAN+U", "program": "dft", "energy_above_hull_meV_per_atom": 2, "magnetic_order": "antiferromagnetic"}, "notes_on_the_results": {"notes": ["Those differ slightly, which adds to the error of any difference between the runs, and can by itself fail a check.", "The isotopes' scattering is by Tamura's formula, with each atom's density of modes from our own sum over 30,303 wavevectors, in place of phono3py's widths.", "The four-phonon rates are our own sum of the golden rule. Beside the quartic constants, their amplitude has the cubic ones in second order, which cancel much of the quartic term where stiff bonds swing.", "Resonances, which the three-phonon rates already count, are subtracted from the four-phonon ones, and a rate that then falls below zero is set to zero.", "The direction of the lowest principal value lies 35° from the normal to a and b.", "In a piezoelectric crystal single modes' lifetimes are sensitive to the dynamical quadrupoles, which are left out. So the listed modes have no lifetimes or shares of the heat, and only the speed is given for the carriers.", "The conductivity would be 47% higher without four-phonon scattering, and unchanged in the relaxation-time approximation.", "Our own correction for the longest sound waves, which phono3py's mesh samples poorly, gives 9% of the conductivity.", "The grains' walls are taken to scatter every phonon. The conductivity in grains includes 0.47 W/(m K) of tunnelling, which was calculated again with the walls' scattering added to the modes' widths. The values by axis within one grain include tunnelling.", "Tunnelling isn't calculated again for the mean values without four-phonon scattering and with one isotope of each element, but is held at 0.47 W/(m K).", "By the fitted force constants, the lowest optical mode at Γ is 94 cm⁻¹, with 66% of its kinetic energy on Mn and 22% on O (11% on O4); and the lowest mode of the waves that double the cell, at q = (1/2, 0, 1/2), is 49 cm⁻¹, with 72% of its kinetic energy on O (38% on O4 and 17% on O6), 14% on P and 10% on Co. A mode can be low because its atoms are heavy, so these shares needn't show which atom is held most loosely.", "At 300 K its phonons are strongly damped. Heat then also shifts their frequencies, which is left out, and can change the value by a third or more.", "A separate calculation of its harmonic spectrum, by frozen waves, found no imaginary mode at its own wavevectors.", "The remaining notes are on the crystal's structure and ground state.", "The crystal's structure is within 0.1 Å of space group C2.", "The crystal's relaxation began in space group C2 with 11 atoms in the primitive cell, and didn't keep that symmetry."]}, "run_times": {"this_property": ["Drawing of randomly displaced supercells: 4 s on 4 vCPUs (AMD EPYC).", "r²SCAN+U single point, 124 runs (spin-polarised): from 21 s (66 atoms, 4 k-points) to 9.1 min (110 atoms, 2×2×2 k-mesh) on 16 vCPUs, summing to 5.2 h.", "r²SCAN+U single point, 8 runs (spin-polarised): from 8.4 min (66 atoms, 4 k-points) to 24 min (110 atoms, 2 k-points) on 16 vCPUs (AMD EPYC), summing to 2.2 h.", "r²SCAN+U single point, 14 runs (110 atoms, spin-polarised): from 17 min to 43 min (both of those: 4 k-points) on 32 vCPUs, summing to 6.2 h.", "r²SCAN+U single point, with its SCF unconverged, 14 runs (110 atoms, spin-polarised): from 8.3 min (4 k-points) to 32 min (2×2×2 k-mesh) on 16 vCPUs, summing to 3.0 h.", "PBEsol+U single point, 3 runs (22 atoms, spin-polarised): from 12 s (48 k-points) to 32 s (168 k-points) on 16 vCPUs (AMD EPYC), summing to 57 s.", "PBEsol+U single point, 2 runs (22 atoms, 24 k-points, spin-polarised, light settings): 16 to 17 s each on 4 vCPUs (AMD EPYC).", "PBEsol+U search for the lowest filling of the orbitals, 2 runs (22 atoms, 12 k-points, spin-polarised, light settings): 19 to 70 s each on 4 vCPUs (AMD EPYC).", "PBEsol+U relaxation (22 atoms, 48 k-points, spin-polarised, 8 steps): 27 s on 16 vCPUs (AMD EPYC).", "PBEsol+U single point with band energies, 2 runs (22 atoms, 168 k-points, spin-polarised): 31 s (bands at 29 k-points) and 52 s (bands at 156 k-points) on 16 vCPUs (AMD EPYC).", "PBEsol+U DFPT permittivity and Born charges with their ground state (22 atoms, 60 k-points, spin-polarised): 6.3 min on 16 vCPUs (AMD EPYC).", "phono3py and our own script, phonon Boltzmann transport with three-phonon scattering and randomly sampled four-phonon processes, after a fit of force constants to given forces (11 atoms, 891 three-phonon q-points): 25 min on 16 vCPUs (AMD EPYC).", "Together these used 375 vCPU-hours."]}}